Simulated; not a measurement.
{"formula": "Au2O3", "space_group": "Fdd2", "property": "point defect", "of": {"defect": "interstitial Au"}, "method": {"name": "HSE06 supercell at one k-point, with the atoms held where r²SCAN left them after a search in PBEsol, and corrected for its size", "program": "VASP 6.6.1, with our DFT code for the band gap and the permittivities, and pydefect 0.10.1 for the correction", "known_error": "This sort of defect wasn't checked systematically, but donors' levels deeper than 0.1 eV were 0.3 eV from measured ones on average, and anion vacancies' 0.5 eV."}, "notes": ["Charges from +3 to −1 were calculated, in a supercell of 80 atoms whose images lie 10.5 Å apart. There, at one mean-value k-point, away from Γ, VASP relaxed 18 defect structures with PBEsol, and then, with r²SCAN, the best at each charge that the defect held. A relaxation stops, often at its first step in the second functional, once it is predicted to gain under 4 meV more in the first or 8 meV in the second, and that gain is counted. One that runs out of steps may have up to 50 meV left. The size correction (after Kumagai and Oba) uses a static permittivity of 6.1 to 11.2 by axis.", "Where Au has a partly filled d or f shell, its levels are less sure, since its structures and spins come from semilocal functionals, and a hybrid too can misplace such a shell.", "Each charge's spin was chosen at a k-point that splits degenerate levels, and in PBEsol unless another came close there, so a higher one may be the true one. Only its likeliest places were calculated, so a lower one may have been missed. Only the nearest neighbours are listed, so longer bonds may be left out.", "The remaining notes are on the crystal's structure and ground state.", "In our tests on compounds of Rh, Ir, Pd, Pt or Au with oxygen or a halogen, the gap in r²SCAN was typically 30 to 50% narrower than HSE06's, which may itself be too wide."], "caution": "Some of these results are doubtful; see the notes after them.", "values": {"host_band_gap_eV": 2.52, "stable_charges": [2, 1, 0], "transition_levels": [{"charges": "+2/+1", "above_valence_band_eV": 0.38, "below_conduction_band_eV": 2.14}, {"charges": "+1/0", "above_valence_band_eV": null, "below_conduction_band_eV": null}]}, "structure": {"cell": {"a": 10.539, "b": 12.871, "c": 3.907}, "sites": [["Au", "16b", 0.1168, 0.2045, 0], ["O", "8a", 0, 0, 0.0648], ["O", "16b", 0.0188, 0.3321, 0.1348]], "relaxed_in": "r²SCAN", "starting_structure": "a measured one from the Crystallography Open Database"}, "ground_state": {"method": "r²SCAN", "program": "our DFT code", "energy_above_hull_meV_per_atom": 0, "magnetic_order": "none"}, "notes_on_the_results": {"notes": ["VASP then ran HSE06 on five of the defect's structures and on the perfect cell, with the atoms held. Those are the states that were stable in r²SCAN or might become so, with any other spin that lay lowest in PBEsol but that neither of the two could hold, and the hybrid hasn't tested any other charge. The valence-band top is the perfect cell's highest level, moved by r²SCAN's step from its k-point to the true top, and the gap of 2.5 eV is HSE06's by our DFT code. These values leave out spin–orbit coupling, which narrows the ground state's gap by 0.02 eV.", "A carrier is widely spread in the hybrid. In so small a cell its exchange with itself and the size correction then make its level too deep, so that isn't settled.", "A charge of −1 isn't counted, since its last carriers are probably the band's own, which only so small a cell holds near the defect.", "As the Fermi level rises through the gap, the defect's charge seems to go from +2 to +1, then 0, then −1. (+2/+1) lies 0.38 eV above the valence-band top and 2.14 eV below the conduction-band bottom. (+1/0) isn't settled, and came out 1.75 eV above the valence-band top and 0.77 eV below the conduction-band bottom. (0/−1) isn't settled, and came out 2.49 eV above the valence-band top and 0.02 eV below the conduction-band bottom.", "Counting from the valence-band top, the study from r²SCAN's energies, in the same gap, has (+2/+1) at 0.66 eV; (+1/0) at 1.86 eV.", "At a charge of +2, with one unpaired electron and 36% of the atoms' spin on one Au, it has 2 O at 1.94 to 1.99 Å. At a charge of +1, it has 2 O at 1.97 Å. At a charge of 0, with one unpaired electron and 35% of the atoms' spin on one Au, it has 4 O at 2.05 to 2.11 Å, and one Au atom has moved 1.5 Å away from it. At a charge of −1, it has 4 O at 2.06 to 2.11 Å, and one Au atom has moved 1.4 Å away from it.", "At a charge of 0, HSE06 leaves a force of 0.8 eV/Å, net of any in the perfect cell, on an atom, so that state might gain up to some tenths of an eV by relaxing. At a charge of −1 a carrier has a wide orbital, which in so small a cell gains up to 0.12 eV too much by exchange with itself, so it may be bound that much less.", "HSE06 often makes so wide a gap too narrow, by a few tenths of an eV or, in the widest, by over 2 eV, so levels may lie further from one edge or both than is given, and one just inside the true gap may be missed."]}, "run_times": {"this_property": ["Our DFT code, r²SCAN single point (10 atoms, 81 k-points): 7 s on 4 vCPUs (AMD EPYC).", "Our DFT code, HSE06 single point with band energies (10 atoms, 162 k-points, bands at 3 k-points): 98 s on 16 vCPUs (AMD EPYC).", "Our DFT code, r²SCAN single point with band energies (10 atoms, 192 k-points, bands at 4 k-points): 13 s on 4 vCPUs (AMD EPYC).", "Our DFT code, r²SCAN DFPT Γ-point phonons, permittivity and Born charges with their ground state (10 atoms, 160 k-points, further k-points of its own for the field's response): 37 s on 16 vCPUs (AMD EPYC).", "pydefect, finite-size charge corrections, 27 runs: 2 to 3 s each on 4 vCPUs (AMD EPYC), summing to 67 s.", "Its runs, timed or not, include those on the perfect crystal, and the semilocal search for the defect's structures."]}}